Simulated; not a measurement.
{"material": "amorphous Sn₄₅In₃₂Ga₂₃ oxide", "nominal_atomic_percent": {"Ga": 8.44, "In": 11.74, "O": 63.3, "Sn": 16.51}, "how_its_cells_were_made": "The learned potential PET-MAD-S 1.6 cooled 6 melts of about 99 atoms (starting temperature 3600 to 4300 K) at 79 to 240 K/ps, with its pressure corrected to DFT's, to 45% of their starting temperature, and then to 300 K in a few ps. VASP, in r²SCAN+rVV10 without spin, then relaxed each glass's atoms and volume at 0 K. Springs kept the hot anions from pairing. So fast a quench leaves more disorder than a real glass has, and the composition may really crystallise or unmix.", "cells": 6, "density": {"method": "The volume that VASP's r²SCAN+rVV10 gave after the learned potential's quench.", "known_error": "It was 4% from the measured density (root mean square) in 45 oxide glasses and dense films.", "g_per_cm3": 6.44}, "thermal_conductivity": {"method": "Calculated by the harmonic theory of Allen and Feldman, in r²SCAN+rVV10 without spin, by our plane-wave PAW DFT code. That relaxed each cell's atoms again at its volume, to 0.003 eV/Å, and found its force constants by perturbation theory, at 500 eV and Γ. They were interpolated to 4×4×4 wavevectors, with the long-ranged forces of the Born charges. A mode's diffusivity sums its couplings to the others by the heat flux, and we gave that sum's delta function a Gaussian's standard deviation of 1 to 1.1 meV, which is four spacings of the lower half of the modes. The modes have Bose–Einstein statistics, and the structure is frozen at every temperature. Anharmonicity, the long free paths of sound waves, any electrons' heat and a film's interfaces are left out.", "known_error": "It usually reads low, and it failed its check on films. For about 55 bulk oxide glasses at room temperature, it gave a median 0.8 of the measured value, and 0.65 to 1.1 for eight in ten. About a quarter of those were measured as diffusivities, which we multiplied by our own heat capacities. For 19 oxide and nitride films the median was 0.8 too, but that range was 0.5 to 1.6, and it predicted the changes between one laboratory's films no better than assuming none. In–Zn and In–Ga–Zn oxides read 0.45 to 0.75, and no oxide of Hf or Zr could be checked. Other temperatures are nearly unchecked, and the cold values can be much lower still, as Si₃N₄'s was at 100 K.", "numerical_tests": "In tests on three to fourteen oxide cells each, other k-points, a higher cutoff or HSE06 moved the value at 300 K by under 2%. Twice the atoms moved Al₂O₃'s by 2%, and SiO₂'s by −1 ± 8%. VASP's force constants, with our own sum, agreed within 3% in two cells.", "cautions": ["Some of these results are doubtful; see the notes after them."], "at_300_k_w_per_m_k": 0.806, "its_standard_error_over_the_cells": 0.02, "by_cell_at_300_k_w_per_m_k": {"1": 0.861, "2": 0.839, "3": 0.783, "4": 0.748, "5": 0.832, "6": 0.774}, "thermal_diffusivity_at_300_k_mm2_per_s": 0.324, "by_temperature_w_per_m_k": {"100 K": 0.44, "150 K": 0.584, "200 K": 0.685, "250 K": 0.756, "300 K": 0.806, "400 K": 0.868, "500 K": 0.902, "600 K": 0.922}, "notes_on_the_results": {"cautions": ["In cell 3, some interpolated modes away from Γ are imaginary, and are left out."]}}, "minimum_thermal_conductivity": {"method": "Cahill and Pohl's formula, for comparison, with the speeds of sound from Voigt's averages of VASP's r²SCAN+rVV10 elastic constants. For those a learned potential proposed how the ions follow a strain.", "known_error": "For about 75 oxides and nitrides, the value at 300 K was a median 1.0 times the measured one, and 0.7 to 1.6 for eight in ten. Such cells' Young's moduli average about a fifth under the measured ones, so the speeds are probably a tenth low.", "longitudinal_and_transverse_speeds_km_per_s": [5.07, 2.64], "at_300_k_w_per_m_k": 0.95, "at_high_temperature_w_per_m_k": 1.1}, "thermodynamics": {"method": "Our harmonic sums over the same r²SCAN+rVV10 modes of our DFT code, at constant volume.", "known_error": "They weren't checked against measurements. They leave out anharmonicity, expansion, the glass transition and the configurational entropy.", "heat_capacity_j_per_g_k": {"100 K": 0.165, "150 K": 0.244, "200 K": 0.306, "250 K": 0.353, "300 K": 0.387, "400 K": 0.43, "500 K": 0.455, "600 K": 0.469}, "vibrational_entropy_at_300_k_j_per_k_and_mole_of_atoms": 20.3, "zero_point_energy_mev_per_atom": 66.9}, "vibrations": {"method": "Our sums over the same harmonic r²SCAN+rVV10 modes and Allen–Feldman diffusivities of our DFT code, with the cells pooled. A participation ratio is 1 where all atoms share a mode's energy equally.", "known_error": "They weren't checked against measurements. In four cells of various glasses, VASP's wavenumbers agreed within about 5 cm⁻¹ (root mean square). So small a cell describes the lowest band poorly, and overstates a localised mode's participation ratio.", "columns": ["per cent of the modes", "their mean diffusivity in mm²/s", "per cent of the conductivity at 300 K", "their mean participation ratio at Γ", "per cent of the infrared intensity at Γ, by the Born charges of every cell"], "by_wavenumber_per_cm": {"0 to 50": [1.7, 0.896, 6.0, 0.15, 0.3], "50 to 100": [7.6, 0.511, 15.6, 0.26, 1.2], "100 to 150": [10.6, 0.435, 18.1, 0.31, 2.2], "150 to 200": [9.8, 0.389, 14.6, 0.38, 3.9], "200 to 250": [9.2, 0.311, 10.5, 0.4, 6.2], "250 to 300": [8.2, 0.248, 7.1, 0.39, 7.9], "300 to 350": [6.4, 0.221, 4.7, 0.34, 8.7], "350 to 400": [5.3, 0.198, 3.3, 0.26, 8.4], "400 to 450": [5.6, 0.212, 3.5, 0.25, 12.0], "450 to 500": [6.3, 0.258, 4.3, 0.26, 13.6], "500 to 550": [6.2, 0.262, 4.0, 0.26, 11.8], "550 to 600": [5.9, 0.236, 3.1, 0.25, 8.4], "600 to 650": [5.4, 0.217, 2.4, 0.21, 6.2], "650 to 700": [4.8, 0.194, 1.7, 0.18, 3.9], "700 to 750": [4.4, 0.131, 0.9, 0.13, 3.2], "750 to 800": [2.1, 0.054, 0.2, 0.06, 1.4], "800 to 850": [0.4, 0.019, 0.0, 0.02, 0.5], "850 to 900": [0.1, 0.002, 0.0, 0.02, 0.0], "900 to 950": [0.1, 0.006, 0.0, 0.01, 0.1]}}, "dielectric_response": {"method": "Perturbation theory in r²SCAN+rVV10 by our DFT code, on a shifted 2×2×2 mesh, with the ions' part from the harmonic modes at Γ. One soft mode can dominate that part in a cell, so these are medians over every cell.", "known_error": "These weren't themselves checked against measurements. In 356 oxide cells both constants were a median 2% above those of a method in VASP, whose static constant erred by about 25% against measured oxides. That one was 1.6 to 1.8 times too high for five of nine films with much La or Zr, and only 0.4 to 0.6 of the four highest measured constants, those of Nb₂O₅, SrTa₂O₆, LaLuO₃ and a bismuth borate.", "electronic_dielectric_constant": 4.2, "static_dielectric_constant": 16.0, "mean_born_charges_e": {"Ga": 3.02, "In": 3.32, "O": -2.08, "Sn": 4.07}}, "notes_on_the_results": {"remarks": ["1 of the 6 melts showed Bragg peaks at first, and ended amorphous only when cooled again, faster."]}, "run_times": ["r²SCAN+rVV10 relaxation, perturbation theory with a field and Allen–Feldman sums in our DFT code, 6 runs (98 to 101 atoms): 601 to 723 s each on 16 vCPUs (AMD EPYC)."]}